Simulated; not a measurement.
{"formula": "Cu2Sc2O5", "space_group": "Pna2_1", "property": "infrared spectrum", "method": {"name": "r²SCAN, from the harmonic vibrations at Γ and the Born charges, with those charges from Berry phases, and with the electronic permittivity in HSE06", "program": "dft", "known_error": "In our tests of r²SCAN on 200 measured infrared and Raman lines of 41 crystals, half of the frequencies were within 1.6% and nine in ten within 7%, soft ones worst, but no intensity was compared with a measurement; none of those tests was on a magnet."}, "notes": ["In our tests HSE06's electronic permittivity was 5% below the measured one in MnO, and 7 to 25% below PBEsol+U's in four oxides.", "By symmetry, the optical modes are 27A2, seen in Raman spectra alone; and 26A1 + 26B1 + 26B2, seen in both Raman and infrared spectra.", "Only a few kinds of bond are examined in naming a mode's motion, so it may also stretch others.", "The lines are at their harmonic, transverse frequencies. Stability away from Γ wasn't calculated. Intensities are areas, averaged over directions and for a mole of the formula as it's written. A relative one has the largest as 100, and is null where symmetry forbids the line. Brackets give the direction of the field that is absorbed. Only the main shares of the kinetic energy are given.", "The remaining notes are on the crystal's structure and ground state.", "r²SCAN can choose the wrong magnetic order, or give one to a crystal that really has none."], "caution": "The crystal's structure or ground state is in some doubt; see the notes after the results.", "structure": {"cell": {"a": 10.438, "b": 3.217, "c": 12.016}, "sites": [["Cu", "4a", 0.0095, 0.1559, 0], ["Cu", "4a", 0.2398, 0.3513, 0.1098], ["Sc", "4a", 0.0397, 0.2828, 0.7202], ["Sc", "4a", 0.2105, 0.2831, 0.3901], ["O", "4a", 0.0682, 0.2161, 0.1546], ["O", "4a", 0.0799, 0.7736, 0.3574], ["O", "4a", 0.1247, 0.2101, 0.5549], ["O", "4a", 0.1703, 0.7855, 0.7523], ["O", "4a", 0.1812, 0.2895, 0.9549]], "relaxed_in": "r²SCAN", "starting_structure": "a measured one from the Crystallography Open Database"}, "values": {"infrared_active_lines": 78, "strongest_line_cm-1": 436, "its_intensity_km_per_mol": 1820, "total_intensity_km_per_mol": 7523, "highest_polar_longitudinal_frequency_cm-1": 698, "lines": [{"frequency_cm-1": 85, "symmetry": "A2", "relative_intensity": null, "raman_active": true, "kinetic_energy": "Cu 68%, Sc 18%"}, {"frequency_cm-1": 86, "symmetry": "A1 (∥ c)", "relative_intensity": 0, "raman_active": true, "kinetic_energy": "Cu 62%, O 19%, Sc 19%"}, {"frequency_cm-1": 88, "symmetry": "B1 (∥ a)", "relative_intensity": 0, "raman_active": true, "kinetic_energy": "Cu 57%, Sc 25%, O 18%"}, {"frequency_cm-1": 91, "symmetry": "A1 (∥ c)", "relative_intensity": 0, "raman_active": true, "kinetic_energy": "Cu 62%, Sc 19%, O 19%"}, {"frequency_cm-1": 96, "symmetry": "A2", "relative_intensity": null, "raman_active": true, "kinetic_energy": "Cu 48%, Sc 34%, O 19%"}, {"frequency_cm-1": 105, "symmetry": "B2 (∥ b)", "relative_intensity": 0, "raman_active": true, "kinetic_energy": "Cu 97%"}, {"frequency_cm-1": 107, "symmetry": "B1 (∥ a)", "relative_intensity": 0, "raman_active": true, "kinetic_energy": "Cu 84%"}, {"frequency_cm-1": 112, "symmetry": "A1 (∥ c)", "relative_intensity": 0, "raman_active": true, "kinetic_energy": "Cu 81%"}, {"frequency_cm-1": 113, "symmetry": "B2 (∥ b)", "relative_intensity": 0, "raman_active": true, "kinetic_energy": "Cu 52%, Sc 26%, O 22%"}, {"frequency_cm-1": 114, "symmetry": "A2", "relative_intensity": null, "raman_active": true, "kinetic_energy": "Cu 55%, Sc 24%, O 21%"}, {"frequency_cm-1": 118, "symmetry": "A2", "relative_intensity": null, "raman_active": true, "kinetic_energy": "Cu 52%, Sc 33%, O 16%"}, {"frequency_cm-1": 122, "symmetry": "A1 (∥ c)", "relative_intensity": 0, "raman_active": true, "kinetic_energy": "Sc 48%, Cu 32%, O 20%"}, {"frequency_cm-1": 137, "symmetry": "B1 (∥ a)", "relative_intensity": 0, "raman_active": true, "kinetic_energy": "Sc 56%, Cu 23%, O 21%"}, {"frequency_cm-1": 139, "symmetry": "A1 (∥ c)", "relative_intensity": 0, "raman_active": true, "kinetic_energy": "Sc 67%, O 24%"}, {"frequency_cm-1": 140, "symmetry": "B2 (∥ b)", "relative_intensity": 0, "raman_active": true, "kinetic_energy": "Cu 43%, Sc 40%, O 17%"}, {"frequency_cm-1": 142, "symmetry": "B1 (∥ a)", "relative_intensity": 0, "raman_active": true, "kinetic_energy": "Sc 46%, Cu 36%, O 18%"}, {"frequency_cm-1": 145, "symmetry": "A2", "relative_intensity": null, "raman_active": true, "kinetic_energy": "Sc 47%, Cu 32%, O 20%"}, {"frequency_cm-1": 149, "symmetry": "B2 (∥ b)", "relative_intensity": 0, "raman_active": true, "kinetic_energy": "Cu 52%, Sc 32%, O 16%"}, {"frequency_cm-1": 152, "symmetry": "A1 (∥ c)", "relative_intensity": 0, "raman_active": true, "kinetic_energy": "Sc 50%, Cu 34%, O 16%"}, {"frequency_cm-1": 155, "symmetry": "A2", "relative_intensity": null, "raman_active": true, "kinetic_energy": "Cu 58%, Sc 25%, O 16%"}, {"frequency_cm-1": 159, "symmetry": "B2 (∥ b)", "relative_intensity": 0, "raman_active": true, "kinetic_energy": "Sc 69%, O 18%"}, {"frequency_cm-1": 165, "symmetry": "B1 (∥ a)", "relative_intensity": 0, "raman_active": true, "kinetic_energy": "Cu 67%, O 21%"}, {"frequency_cm-1": 172, "symmetry": "B2 (∥ b)", "relative_intensity": 2, "raman_active": true, "kinetic_energy": "Sc 44%, Cu 42%"}, {"frequency_cm-1": 173, "symmetry": "A1 (∥ c)", "relative_intensity": 0, "raman_active": true, "kinetic_energy": "Cu 62%, Sc 22%, O 16%"}, {"frequency_cm-1": 181, "symmetry": "A2", "relative_intensity": null, "raman_active": true, "kinetic_energy": "Sc 56%, Cu 32%"}, {"frequency_cm-1": 196, "symmetry": "B2 (∥ b)", "relative_intensity": 0, "raman_active": true, "kinetic_energy": "Cu 59%, Sc 28%"}, {"frequency_cm-1": 196, "symmetry": "A2", "relative_intensity": null, "raman_active": true, "kinetic_energy": "Cu 55%, Sc 32%"}, {"frequency_cm-1": 213, "symmetry": "B1 (∥ a)", "relative_intensity": 0, "raman_active": true, "kinetic_energy": "Cu 66%, Sc 24%"}, {"frequency_cm-1": 214, "symmetry": "B1 (∥ a)", "relative_intensity": 0, "raman_active": true, "kinetic_energy": "Cu 61%, Sc 20%, O 19%"}, {"frequency_cm-1": 232, "symmetry": "B1 (∥ a)", "relative_intensity": 4, "raman_active": true, "kinetic_energy": "Sc 58%, Cu 32%"}, {"frequency_cm-1": 232, "symmetry": "A2", "relative_intensity": null, "raman_active": true, "kinetic_energy": "Sc 51%, O 26%, Cu 22%"}, {"frequency_cm-1": 234, "symmetry": "B2 (∥ b)", "relative_intensity": 4, "raman_active": true, "kinetic_energy": "Sc 51%, O 27%, Cu 22%"}, {"frequency_cm-1": 247, "symmetry": "B1 (∥ a)", "relative_intensity": 0, "raman_active": true, "kinetic_energy": "Sc 71%, O 22%"}, {"frequency_cm-1": 256, "symmetry": "A2", "relative_intensity": null, "raman_active": true, "kinetic_energy": "Cu 59%, Sc 24%, O 18%"}, {"frequency_cm-1": 257, "symmetry": "B2 (∥ b)", "relative_intensity": 4, "raman_active": true, "kinetic_energy": "Cu 58%, Sc 25%, O 17%"}, {"frequency_cm-1": 261, "symmetry": "B1 (∥ a)", "relative_intensity": 0, "raman_active": true, "kinetic_energy": "Sc 60%, O 22%, Cu 18%"}, {"frequency_cm-1": 266, "symmetry": "A1 (∥ c)", "relative_intensity": 3, "raman_active": true, "kinetic_energy": "O 39%, Sc 32%, Cu 29%"}, {"frequency_cm-1": 267, "symmetry": "A1 (∥ c)", "relative_intensity": 19, "raman_active": true, "kinetic_energy": "Sc 55%, Cu 33%"}, {"frequency_cm-1": 295, "symmetry": "A2", "relative_intensity": null, "raman_active": true, "kinetic_energy": "Sc 68%, O 30%"}, {"frequency_cm-1": 297, "symmetry": "B2 (∥ b)", "relative_intensity": 11, "raman_active": true, "kinetic_energy": "Sc 66%, O 28%"}, {"frequency_cm-1": 302, "symmetry": "B1 (∥ a)", "relative_intensity": 0, "raman_active": true, "kinetic_energy": "O 69%, Sc 21%"}, {"frequency_cm-1": 307, "symmetry": "A1 (∥ c)", "relative_intensity": 0, "raman_active": true, "kinetic_energy": "Sc 54%, O 31%, Cu 15%"}, {"frequency_cm-1": 311, "symmetry": "B2 (∥ b)", "relative_intensity": 58, "raman_active": true, "kinetic_energy": "Sc 46%, O 44%"}, {"frequency_cm-1": 313, "symmetry": "A2", "relative_intensity": null, "raman_active": true, "kinetic_energy": "O 49%, Sc 39%"}, {"frequency_cm-1": 316, "symmetry": "B1 (∥ a)", "relative_intensity": 2, "raman_active": true, "kinetic_energy": "O 73%, Sc 25%"}, {"frequency_cm-1": 322, "symmetry": "A2", "relative_intensity": null, "raman_active": true, "kinetic_energy": "O 65%, Sc 33%"}, {"frequency_cm-1": 323, "symmetry": "A1 (∥ c)", "relative_intensity": 0, "raman_active": true, "kinetic_energy": "O 58%, Sc 25%, Cu 17%"}, {"frequency_cm-1": 325, "symmetry": "A1 (∥ c)", "relative_intensity": 0, "raman_active": true, "kinetic_energy": "O 54%, Sc 39%"}, {"frequency_cm-1": 327, "symmetry": "B2 (∥ b)", "relative_intensity": 3, "raman_active": true, "kinetic_energy": "O 97%"}, {"frequency_cm-1": 329, "symmetry": "A2", "relative_intensity": null, "raman_active": true, "kinetic_energy": "O 88%"}, {"frequency_cm-1": 330, "symmetry": "B1 (∥ a)", "relative_intensity": 0, "raman_active": true, "kinetic_energy": "O 68%, Sc 23%"}, {"frequency_cm-1": 330, "symmetry": "B2 (∥ b)", "relative_intensity": 24, "raman_active": true, "kinetic_energy": "O 57%, Sc 30%"}, {"frequency_cm-1": 339, "symmetry": "A2", "relative_intensity": null, "raman_active": true, "kinetic_energy": "O 86%"}, {"frequency_cm-1": 341, "symmetry": "A1 (∥ c)", "relative_intensity": 0, "raman_active": true, "kinetic_energy": "O 51%, Sc 39%"}, {"frequency_cm-1": 343, "symmetry": "B1 (∥ a)", "relative_intensity": 13, "raman_active": true, "kinetic_energy": "O 78%, Sc 18%"}, {"frequency_cm-1": 345, "symmetry": "B2 (∥ b)", "relative_intensity": 5, "raman_active": true, "kinetic_energy": "O 81%, Sc 17%"}, {"frequency_cm-1": 347, "symmetry": "A2", "relative_intensity": null, "raman_active": true, "kinetic_energy": "O 54%, Sc 34%"}, {"frequency_cm-1": 349, "symmetry": "A1 (∥ c)", "relative_intensity": 3, "raman_active": true, "kinetic_energy": "O 94%"}, {"frequency_cm-1": 353, "symmetry": "B2 (∥ b)", "relative_intensity": 3, "raman_active": true, "kinetic_energy": "O 71%, Sc 23%"}, {"frequency_cm-1": 354, "symmetry": "B1 (∥ a)", "relative_intensity": 5, "raman_active": true, "kinetic_energy": "O 92%"}, {"frequency_cm-1": 357, "symmetry": "A1 (∥ c)", "relative_intensity": 2, "raman_active": true, "kinetic_energy": "O 49%, Sc 39%"}, {"frequency_cm-1": 362, "symmetry": "B2 (∥ b)", "relative_intensity": 0, "raman_active": true, "kinetic_energy": "O 93%"}, {"frequency_cm-1": 366, "symmetry": "B1 (∥ a)", "relative_intensity": 2, "raman_active": true, "kinetic_energy": "O 95%"}, {"frequency_cm-1": 367, "symmetry": "A2", "relative_intensity": null, "raman_active": true, "kinetic_energy": "O 95%"}, {"frequency_cm-1": 376, "symmetry": "A1 (∥ c)", "relative_intensity": 0, "raman_active": true, "kinetic_energy": "O 70%, Sc 20%"}, {"frequency_cm-1": 391, "symmetry": "B1 (∥ a)", "relative_intensity": 0, "raman_active": true, "kinetic_energy": "Sc 45%, O 40%"}, {"frequency_cm-1": 392, "symmetry": "B2 (∥ b)", "relative_intensity": 6, "raman_active": true, "kinetic_energy": "O 78%, Cu 16%", "motion": "stretches Cu–O"}, {"frequency_cm-1": 395, "symmetry": "A1 (∥ c)", "relative_intensity": 44, "raman_active": true, "kinetic_energy": "O 83%", "motion": "stretches Cu–O"}, {"frequency_cm-1": 396, "symmetry": "B2 (∥ b)", "relative_intensity": 0, "raman_active": true, "kinetic_energy": "O 74%, Cu 21%", "motion": "stretches Cu–O"}, {"frequency_cm-1": 397, "symmetry": "A2", "relative_intensity": null, "raman_active": true, "kinetic_energy": "O 73%, Cu 25%", "motion": "stretches Cu–O"}, {"frequency_cm-1": 399, "symmetry": "A2", "relative_intensity": null, "raman_active": true, "kinetic_energy": "O 81%"}, {"frequency_cm-1": 404, "symmetry": "A1 (∥ c)", "relative_intensity": 51, "raman_active": true, "kinetic_energy": "O 86%", "motion": "stretches Cu–O"}, {"frequency_cm-1": 411, "symmetry": "A1 (∥ c)", "relative_intensity": 0, "raman_active": true, "kinetic_energy": "O 78%, Cu 19%", "motion": "stretches Cu–O"}, {"frequency_cm-1": 419, "symmetry": "A2", "relative_intensity": null, "raman_active": true, "kinetic_energy": "O 81%"}, {"frequency_cm-1": 419, "symmetry": "B2 (∥ b)", "relative_intensity": 1, "raman_active": true, "kinetic_energy": "O 81%"}, {"frequency_cm-1": 433, "symmetry": "B1 (∥ a)", "relative_intensity": 0, "raman_active": true, "kinetic_energy": "O 84%", "motion": "stretches Cu–O"}, {"frequency_cm-1": 436, "symmetry": "A1 (∥ c)", "relative_intensity": 0, "raman_active": true, "kinetic_energy": "O 85%", "motion": "stretches Cu–O"}, {"frequency_cm-1": 436, "symmetry": "B1 (∥ a)", "relative_intensity": 100, "raman_active": true, "kinetic_energy": "O 74%, Cu 16%", "motion": "stretches Cu–O"}, {"frequency_cm-1": 444, "symmetry": "A1 (∥ c)", "relative_intensity": 0, "raman_active": true, "kinetic_energy": "O 90%"}, {"frequency_cm-1": 454, "symmetry": "B2 (∥ b)", "relative_intensity": 2, "raman_active": true, "kinetic_energy": "O 87%", "motion": "stretches Cu–O"}, {"frequency_cm-1": 456, "symmetry": "A2", "relative_intensity": null, "raman_active": true, "kinetic_energy": "O 87%", "motion": "stretches Cu–O"}, {"frequency_cm-1": 458, "symmetry": "B1 (∥ a)", "relative_intensity": 4, "raman_active": true, "kinetic_energy": "O 96%"}, {"frequency_cm-1": 471, "symmetry": "A1 (∥ c)", "relative_intensity": 15, "raman_active": true, "kinetic_energy": "O 80%, Cu 17%", "motion": "stretches Cu–O"}, {"frequency_cm-1": 483, "symmetry": "B1 (∥ a)", "relative_intensity": 0, "raman_active": true, "kinetic_energy": "O 85%", "motion": "stretches Cu–O"}, {"frequency_cm-1": 499, "symmetry": "B2 (∥ b)", "relative_intensity": 0, "raman_active": true, "kinetic_energy": "O 93%", "motion": "stretches Cu–O"}, {"frequency_cm-1": 499, "symmetry": "A2", "relative_intensity": null, "raman_active": true, "kinetic_energy": "O 93%", "motion": "stretches Cu–O"}, {"frequency_cm-1": 525, "symmetry": "A2", "relative_intensity": null, "raman_active": true, "kinetic_energy": "O 90%", "motion": "stretches Cu–O"}, {"frequency_cm-1": 526, "symmetry": "B2 (∥ b)", "relative_intensity": 0, "raman_active": true, "kinetic_energy": "O 89%", "motion": "stretches Cu–O"}, {"frequency_cm-1": 530, "symmetry": "A1 (∥ c)", "relative_intensity": 0, "raman_active": true, "kinetic_energy": "O 97%"}, {"frequency_cm-1": 533, "symmetry": "B1 (∥ a)", "relative_intensity": 0, "raman_active": true, "kinetic_energy": "O 96%", "motion": "stretches Cu–O"}, {"frequency_cm-1": 543, "symmetry": "A2", "relative_intensity": null, "raman_active": true, "kinetic_energy": "O 87%", "motion": "stretches Cu–O"}, {"frequency_cm-1": 545, "symmetry": "B2 (∥ b)", "relative_intensity": 2, "raman_active": true, "kinetic_energy": "O 89%", "motion": "stretches Cu–O"}, {"frequency_cm-1": 550, "symmetry": "B1 (∥ a)", "relative_intensity": 0, "raman_active": true, "kinetic_energy": "O 90%", "motion": "stretches Cu–O"}, {"frequency_cm-1": 563, "symmetry": "A1 (∥ c)", "relative_intensity": 9, "raman_active": true, "kinetic_energy": "O 98%", "motion": "stretches Cu–O"}, {"frequency_cm-1": 567, "symmetry": "B2 (∥ b)", "relative_intensity": 0, "raman_active": true, "kinetic_energy": "O 85%", "motion": "stretches Cu–O"}, {"frequency_cm-1": 568, "symmetry": "A2", "relative_intensity": null, "raman_active": true, "kinetic_energy": "O 86%", "motion": "stretches Cu–O"}, {"frequency_cm-1": 624, "symmetry": "A1 (∥ c)", "relative_intensity": 0, "raman_active": true, "kinetic_energy": "O 94%", "motion": "stretches Cu–O"}, {"frequency_cm-1": 625, "symmetry": "B1 (∥ a)", "relative_intensity": 5, "raman_active": true, "kinetic_energy": "O 88%", "motion": "stretches Cu–O"}, {"frequency_cm-1": 628, "symmetry": "B1 (∥ a)", "relative_intensity": 0, "raman_active": true, "kinetic_energy": "O 91%", "motion": "stretches Cu–O"}, {"frequency_cm-1": 646, "symmetry": "A1 (∥ c)", "relative_intensity": 0, "raman_active": true, "kinetic_energy": "O 98%"}, {"frequency_cm-1": 656, "symmetry": "B2 (∥ b)", "relative_intensity": 0, "raman_active": true, "kinetic_energy": "O 92%", "motion": "stretches Cu–O"}, {"frequency_cm-1": 657, "symmetry": "A2", "relative_intensity": null, "raman_active": true, "kinetic_energy": "O 93%", "motion": "stretches Cu–O"}, {"frequency_cm-1": 663, "symmetry": "B1 (∥ a)", "relative_intensity": 0, "raman_active": true, "kinetic_energy": "O 86%"}, {"frequency_cm-1": 664, "symmetry": "B2 (∥ b)", "relative_intensity": 0, "raman_active": true, "kinetic_energy": "O 89%", "motion": "stretches Cu–O"}, {"frequency_cm-1": 664, "symmetry": "A2", "relative_intensity": null, "raman_active": true, "kinetic_energy": "O 88%", "motion": "stretches Cu–O"}]}, "ground_state": {"method": "r²SCAN", "program": "dft", "energy_above_hull_meV_per_atom": 40, "magnetic_order": "antiferromagnetic"}, "notes_on_the_results": {"notes": ["The Born charges, as means over directions and each element's atoms, are 1.72 for Cu, 4.05 for Sc and −2.31 for O. A line's dipole needn't follow from the mean Born charges, since their principal values run from 1.05 to 2.29 for Cu and from −3.25 to −1.71 for O.", "The remaining notes are on the crystal's structure and ground state.", "Without a U, the gap in r²SCAN of a compound with moments on an open d shell can be several times too narrow."]}, "run_times": {"this_property": ["r²SCAN finite-difference Γ-point phonons with their ground state (36 atoms, 56 k-points, spin-polarised): 1.7 h on 16 vCPUs (AMD EPYC).", "r²SCAN single point with Berry-phase polarisation, 55 runs (36 atoms, 144 k-points, spin-polarised): 7.1 to 15 min each on 16 vCPUs (AMD EPYC), summing to 8.3 h.", "HSE06 single point (36 atoms, 24 k-points, spin-polarised): 2.5 min on 16 vCPUs (AMD EPYC).", "HSE06 DFPT permittivity and Born charges with their ground state (36 atoms, 24 k-points, spin-polarised): 52 min on 32 vCPUs (AMD EPYC).", "Together these used 189 vCPU-hours."]}}